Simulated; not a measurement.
{"formula": "LiThAsO", "space_group": "P4/nmm", "property": "effective masses", "method": {"name": "r²SCAN without spin–orbit coupling or phonons, as the bare bands' conductivity masses, averaged over each edge's carriers at 300 K", "program": "The DFT code and BoltzTraP2 26.3.1", "known_error": "We have no test on the bands of thorium, whose masses depend strongly on the functional."}, "notes": ["A carrier's mass is the harmonic mean over directions.", "The distance to the next band is the least at one k-point, among the states within 0.1 eV of the edge.", "In reality an actinide's 5f bands are much changed by spin–orbit coupling and by correlation, which are left out, so the figures for any edge that is made of them are only a rough guide.", "The remaining notes are on the crystal's structure and ground state.", "With spin–orbit coupling a gap in r²SCAN is usually too narrow, so it needn't be nearer the real one than the gap without."], "structure": {"origin_choice": 2, "cell": {"a": 3.972, "c": 8.957}, "sites": [["Li", "2a", 0.75, 0.25, 0], ["Th", "2c", 0.25, 0.25, 0.3498], ["As", "2c", 0.25, 0.25, 0.8137], ["O", "2b", 0.75, 0.25, 0.5]], "relaxed_in": "r²SCAN", "starting_structure": "a calculated one from the Open Quantum Materials Database"}, "values": {"electron_mass_mₑ": 0.42, "electron_masses_by_direction_mₑ": {"in the ab plane": 0.28, "along c": 16}, "electron_density_of_states_mass_mₑ": 0.75, "effective_density_of_conduction_states_at_300_K_per_cm3": 1.6e+19, "conduction_bottom_at": "Z", "distance_to_the_next_conduction_band_eV": 0.5, "hole_mass_mₑ": 0.35, "hole_masses_by_direction_mₑ": {"in the ab plane": 0.26, "along c": 1.0}, "hole_density_of_states_mass_mₑ": 0.91, "effective_density_of_valence_states_at_300_K_per_cm3": 2.2e+19, "valence_top_at": "Γ", "distance_to_the_next_valence_band_eV": 0.0}, "ground_state": {"method": "r²SCAN", "program": "dft", "energy_above_hull_meV_per_atom": 0, "magnetic_order": "none"}, "notes_on_the_results": {"notes": ["Two bands meet at the valence top, to within 5 meV.", "The remaining notes are on the crystal's structure and ground state.", "At its size, the gap in r²SCAN is typically 20 to 40% too narrow, by our tests, and can be under half the real one."]}, "run_times": {"this_property": ["r²SCAN single point with band energies, 4 runs (8 atoms, 192 k-points): from 6 s (bands at 1 k-point) to 21 s (bands at 175 k-points) on 4 vCPUs, summing to 45 s.", "r²SCAN single point with band energies, 3 runs (8 atoms, 192 k-points): from 7 s (bands at 320 k-points) to 15 s (bands at 247 k-points) on 16 vCPUs, summing to 29 s.", "BoltzTraP2, band interpolation and Boltzmann transport (8 atoms, 3 bands, 521 irreducible k-points): 15 s on 4 vCPUs (Intel Xeon).", "Together these used 12 vCPU-minutes."]}}